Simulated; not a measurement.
{"formula": "YIrAl", "space_group": "Pnma", "property": "relaxed structure and formation energy", "method": {"name": "r²SCAN", "program": "our DFT code", "known_error": "On alloys and other crystals with few anions or none in our tests, it missed measured formation enthalpies by 0.05 eV per atom and volumes by 1.5% on average."}, "notes": ["A learned potential took the relaxation's first steps, and DFT finished it. No distortion of lower symmetry was looked for, except any that an order of spins or orbitals brings, so the crystal may be unstable against one.", "The values with spin–orbit coupling rest on a further run, with no atom moved. All the others leave it out. In our tests on six compounds, our DFT code and VASP differed by 0.01 eV per atom on average in the coupling's effect on the formation energy.", "The hull is built from a list of measured and predicted phases of these elements, in the same method. Most of those were relaxed by a learned potential and then loosely by DFT, which in a few left the potential's cell as it was.", "In our tests the cohesive energies of 22 transition metals missed by 0.4 eV per atom on average, and a compound carries its elements' errors in proportion.", "The states at the Fermi level are averaged over about 0.1 eV.", "The formation energy is relative to hcp Y (ferromagnetic in r²SCAN, unlike the real metal; the moments lower it by about 40 meV per atom), fcc Ir and fcc Al.", "Our list of phases has no other structure of this formula, so none was compared."], "values": {"formation_energy_eV_per_atom": -1.014, "energy_above_hull_meV_per_atom": 0, "cohesive_energy_eV_per_atom": 5.96, "band_gap_eV": 0.0, "states_at_fermi_level_per_eV_per_atom": 0.55, "unenhanced_sommerfeld_coefficient_mJ_per_K2_per_mol_of_atoms": 1.3, "density_g_per_cm3": 8.93, "volume_Å3_per_atom": 19.09, "magnetic_order": "none", "formation_energy_with_spin_orbit_eV_per_atom": -1.002, "band_gap_with_spin_orbit_eV": 0.0, "states_at_fermi_level_with_spin_orbit_per_eV_per_atom": 0.53, "dimensions_of_bonding": 3, "is_polar": false, "nearest_neighbours_Å": {"Ir–Al": 2.58, "Y–Ir": 2.88}, "neighbours": {"Y": "5 Ir (1 at 2.88, 2 at 2.97 and 2 at 2.99 Å), 6 Al at 3.10 to 3.29 Å and 4 Y (2 at 3.56 and 2 at 3.61 Å)", "Ir": "4 Al (1 at 2.58, 2 at 2.62 and 1 at 2.68 Å) and 5 Y (1 at 2.88, 2 at 2.97 and 2 at 2.99 Å)", "Al": "4 Ir (1 at 2.58, 2 at 2.62 and 1 at 2.68 Å), 2 Al at 3.00 Å and 6 Y at 3.10 to 3.29 Å [distorted cuboctahedron]"}, "shortest_distances_of_other_pairs_Å": {"Ir–Ir": 4.0}, "lowest_mixture_of_other_formulas": [{"formula": "Y6Ir5Al7", "space_group": "P6_3/mcm", "share_of_atoms": 0.6, "formation_energy_eV_per_atom": -0.984, "structure_is_by_analogy": true}, {"formula": "Y2Ir2Al", "space_group": "Immm", "share_of_atoms": 0.333, "formation_energy_eV_per_atom": -0.998, "structure_is_from": "OQMD"}, {"formula": "IrAl", "space_group": "Pm-3m", "share_of_atoms": 0.067, "formation_energy_eV_per_atom": -1.037, "structure_is_from": "the Materials Project"}], "energy_above_that_mixture_meV_per_atom": -22}, "structure": {"cell": {"a": 6.869, "b": 4.219, "c": 7.904}, "sites": [["Y", "4c", 0.0311, 0.25, 0.1794], ["Ir", "4c", 0.2701, 0.25, 0.8794], ["Al", "4c", 0.1387, 0.25, 0.5603]], "relaxed_in": "r²SCAN", "before_relaxation": {"source": "a calculated one from the Materials Cloud three-dimensional crystals database, as copied in the data set Massive Atomic Diversity", "space_group": "Pnma", "cell": {"a": 6.804, "b": 4.19, "c": 7.856}, "sites": [["Y", "4c", 0.0315, 0.25, 0.1803], ["Ir", "4c", 0.2682, 0.25, 0.8805], ["Al", "4c", 0.1408, 0.25, 0.5613]]}}, "notes_on_the_results": {"notes": ["The relaxed crystal is itself among the listed phases, one built by analogy with a form of CeIrAl.", "No lower state came from starting with parallel or opposed spins."]}, "run_times": {"relaxation_and_ground_state": ["Our DFT code, r²SCAN single point, 7 runs (12 atoms): from 6 s (144 k-points, light settings) to 50 s (144 k-points, spin-polarised, light settings) on 4 vCPUs (AMD EPYC), summing to 3.4 min.", "Our DFT code, r²SCAN single point, 4 runs: from 7 s (12 atoms, 400 k-points) to 27 s (24 atoms, 72 k-points, spin-polarised, light settings) on 16 vCPUs, summing to 68 s.", "Our DFT code, r²SCAN relaxation (12 atoms, 168 k-points, 6 steps): 30 s on 16 vCPUs (Intel Xeon).", "Our DFT code, r²SCAN single point with band energies (12 atoms, 200 k-points, bands at 184 k-points): 9 s on 16 vCPUs (AMD EPYC).", "Our DFT code, r²SCAN single point with density of states (12 atoms, 108 k-points, 864-point k-mesh for the density of states): 8 s on 16 vCPUs (AMD EPYC).", "Our DFT code, r²SCAN+SOC single point with density of states (12 atoms, 108 k-points, 864-point k-mesh for the density of states): 2.0 min on 16 vCPUs (AMD EPYC).", "Together these used 76 vCPU-minutes."]}}